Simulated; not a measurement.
{"material": "amorphous Y₄₃Hf₂₄Zr₂₃Al₁₀ oxide", "family": "amorphous high-κ oxides", "design": {"base": "Y", "second": "Al", "second_percent": 10, "third": "Hf", "third_percent": 24, "fourth": "Zr", "fourth_percent": 23, "nitrogen": 0}, "nominal_atomic_percent": {"Al": 3.66, "Hf": 8.78, "O": 63.44, "Y": 15.72, "Zr": 8.41}, "method": "One cell of this glass, which learned potentials quenched from the melt and DFT then relaxed. One cell's values scatter about the glass's. Springs kept the hot anions from pairing. So fast a quench leaves more disorder than a real glass has, and the composition may really crystallise or unmix. VASP then calculated the cells in r²SCAN+rVV10 at one k-point, without spin. A cell counts as relaxed if no force is over 0.15 eV/Å. A learned potential proposes how the ions follow a strain or a field, and directions in which it slides are pinned. That can leave one cell's modulus a fifth too high. The moduli are Voigt's averages, an upper bound. Neighbours are counted within 1.32 times the cation's usual distance to its three nearest anions, and their means are over the cations. The mean bond length averages each kind of bond's median. The formation energy is from the elements' crystals and molecules, whose runs had their own cutoff and k-meshes, with no correction. The electrons' responses are plain r²SCAN's. The spectrum is of independent electrons on a finer mesh, with the empty bands raised by HSE06's shift. Tauc's line is fitted where α is 30,000 to 200,000 per cm, and no gap is given where it ends well below the cells' lowest transitions. The index is at 633 nm, from ε∞ in a finite field, with that spectrum's dispersion.", "check_against_measurements": {"summary": "Against measurements on dense films and bulk glasses of oxides and oxynitrides, this method's mean error, and its root-mean-square error in a change, were: density 1% low and 5% (45 cases); Young's modulus 18% low and 21% (29 cases); index 1% high and 3% (34 cases); dielectric constant κ 3% low and 37% (76 cases); Tauc gap 13% low and 23% (31 cases, and 1 with no value). Over amorphous materials of all sorts, they were 1% high and 2% for 50 bond lengths, and 1% high and 13% for 53 coordination numbers. No formation energy or thermal conductivity was compared.", "properties": {"density": {"bar": "met", "least_change_taken_as_resolved": "12%"}, "Young's modulus": {"bar": "missed, with an error in a change of 21% (23% among films), against a bar of 11% and 64% for predicting no change", "least_change_taken_as_resolved": "26%"}, "refractive index": {"bar": "missed, with an error in a change of 4.1% among films, against a bar of 3.5% and 19% for predicting no change", "least_change_taken_as_resolved": "7%"}, "dielectric constant κ": {"bar": "missed, with an error in a change of 37% (45% among films), against a bar of 15% and 90% for predicting no change", "least_change_taken_as_resolved": "57%"}, "Tauc gap": {"bar": "missed, with an error in a change of 23%, against a bar of 9% and 39% for predicting no change", "least_change_taken_as_resolved": "26%"}, "mean bond length": {"bar": "missed, with an error in a change of 2.7% among films, against a bar of 2% and 22% for predicting no change", "least_change_taken_as_resolved": "4%"}, "mean coordination number": {"bar": "missed, with an error in a change of 13% (15% among films), against a bar of 10% and 69% for predicting no change", "least_change_taken_as_resolved": "17%"}}}, "atoms_in_the_cell": {"Al": 4, "Hf": 9, "O": 64, "Y": 16, "Zr": 8}, "density_g_per_cm3": 6.322, "youngs_modulus_gpa": 137.443, "mean_coordination": 6.351, "mean_bond_length_angstrom": 2.189, "formation_energy_ev_per_atom": -3.736, "static_dielectric_constant": 21.724, "refractive_index": 2.054, "tauc_gap_ev": 5.331, "bulk_modulus_gpa": 108.498, "shear_modulus_gpa": 53.319, "electronic_dielectric_constant": 4.097, "hse06_gap_between_levels_at_gamma_ev": 5.128, "failures": [], "structure_from_the_learned_potential": {"cubic_cell_side_angstrom": 10.892, "positions_angstrom": {"Al": [[9.516, 7.222, 9.421], [3.719, 5.154, 0.677], [1.571, 8.62, 3.752], [5.954, 3.999, 0.244]], "Hf": [[9.087, 1.031, 7.981], [10.033, 4.453, 9.356], [5.678, 3.299, 8.2], [9.054, 8.696, 6.35], [0.758, 2.851, 6.207], [6.884, 6.284, 8.231], [1.525, 7.908, 6.613], [5.718, 9.802, 1.867], [2.861, 0.194, 8.104]], "O": [[7.06, 1.708, 4.987], [7.411, 7.559, 6.558], [7.093, 4.351, 4.011], [5.018, 2.847, 6.092], [6.145, 0.043, 0.155], [4.318, 10.009, 9.201], [10.608, 7.458, 5.998], [4.009, 0.042, 1.463], [3.71, 1.84, 3.632], [6.61, 0.612, 2.617], [8.983, 10.71, 6.183], [7.247, 2.095, 7.496], [6.044, 10.142, 4.867], [6.257, 2.534, 10.084], [8.443, 6.26, 2.512], [7.697, 7.499, 9.729], [8.891, 5.782, 8.396], [5.268, 7.581, 8.36], [5.365, 5.567, 1.159], [0.341, 6.357, 9.35], [9.172, 0.05, 2.759], [9.708, 2.514, 6.523], [0.975, 10.337, 3.12], [0.051, 4.647, 2.586], [2.033, 9.127, 8.201], [8.446, 0.044, 9.597], [1.694, 4.341, 5.185], [0.052, 10.682, 0.665], [8.577, 8.742, 4.326], [4.174, 4.526, 3.743], [5.944, 7.859, 2.841], [9.232, 2.712, 3.762], [5.069, 6.75, 5.222], [1.593, 9.449, 5.386], [2.337, 0.7, 10.047], [3.971, 10.531, 6.393], [0.937, 1.961, 4.344], [4.172, 3.448, 0.515], [3.074, 8.891, 2.832], [10.091, 7.941, 0.106], [3.154, 6.154, 10.237], [2.543, 5.562, 1.883], [2.102, 8.815, 0.067], [5.163, 8.366, 0.267], [7.602, 9.115, 1.249], [9.742, 2.4, 1.23], [3.783, 4.154, 8.134], [1.524, 1.734, 1.682], [9.166, 5.188, 5.219], [0.633, 4.048, 7.835], [9.391, 5.094, 0.264], [0.375, 7.598, 2.83], [6.592, 10.196, 7.463], [0.11, 0.577, 8.533], [6.666, 4.72, 6.925], [9.393, 2.578, 9.425], [7.09, 3.378, 1.479], [9.767, 8.592, 8.276], [2.07, 1.473, 6.713], [6.187, 4.943, 9.58], [2.166, 7.104, 4.729], [2.637, 6.41, 7.316], [1.037, 4.081, 10.401], [4.561, 1.484, 8.285]], "Y": [[4.436, 1.287, 10.589], [5.319, 8.655, 6.371], [7.032, 6.999, 0.956], [5.669, 2.739, 3.447], [6.705, 9.539, 9.528], [0.493, 1.877, 10.536], [7.295, 6.577, 4.395], [7.856, 1.396, 0.418], [9.644, 8.946, 2.051], [2.564, 0.443, 4.736], [0.284, 9.562, 9.703], [2.328, 3.47, 3.043], [0.53, 6.129, 0.876], [0.175, 5.898, 4.385], [3.947, 4.884, 5.89], [4.036, 6.813, 3.206]], "Zr": [[10.636, 1.395, 2.771], [2.117, 10.387, 1.396], [7.821, 10.847, 4.249], [8.888, 4.179, 2.339], [8.099, 3.519, 5.629], [5.728, 0.879, 6.451], [3.723, 8.21, 9.815], [2.13, 5.097, 8.783]]}}, "structure_relaxed_by_dft": {"cubic_cell_side_angstrom": 10.87, "positions_angstrom": {"Al": [[9.492, 7.215, 9.398], [3.742, 5.137, 0.684], [1.565, 8.608, 3.756], [5.975, 3.962, 0.243]], "Hf": [[9.056, 1.046, 7.978], [10.022, 4.463, 9.33], [5.685, 3.281, 8.196], [9.016, 8.702, 6.337], [0.754, 2.845, 6.19], [6.867, 6.27, 8.209], [1.506, 7.894, 6.605], [5.663, 9.75, 1.874], [2.853, 0.193, 8.085]], "O": [[7.034, 1.707, 4.959], [7.385, 7.55, 6.542], [7.087, 4.356, 3.992], [5.017, 2.849, 6.091], [6.104, 0.01, 0.165], [4.315, 9.99, 9.18], [10.565, 7.463, 5.971], [3.987, 0.056, 1.483], [3.708, 1.852, 3.644], [6.574, 0.608, 2.594], [8.964, 10.711, 6.163], [7.241, 2.089, 7.466], [6.014, 10.118, 4.83], [6.258, 2.497, 10.068], [8.464, 6.262, 2.517], [7.679, 7.484, 9.706], [8.875, 5.783, 8.369], [5.254, 7.564, 8.346], [5.394, 5.53, 1.157], [0.338, 6.372, 9.318], [9.102, 0.084, 2.672], [9.686, 2.511, 6.503], [0.938, 10.303, 3.109], [0.074, 4.624, 2.583], [2.038, 9.101, 8.193], [8.426, 0.047, 9.599], [1.693, 4.339, 5.181], [0.04, 10.687, 0.665], [8.567, 8.753, 4.307], [4.167, 4.529, 3.738], [5.937, 7.824, 2.835], [9.205, 2.688, 3.741], [5.064, 6.734, 5.216], [1.584, 9.44, 5.386], [2.325, 0.673, 10.039], [3.953, 10.507, 6.374], [0.929, 1.958, 4.332], [4.183, 3.426, 0.541], [3.073, 8.891, 2.841], [10.052, 7.93, 0.108], [3.168, 6.132, 10.228], [2.553, 5.557, 1.881], [2.077, 8.779, 0.075], [5.128, 8.337, 0.276], [7.576, 9.109, 1.261], [9.738, 2.415, 1.206], [3.793, 4.146, 8.137], [1.533, 1.729, 1.675], [9.165, 5.159, 5.217], [0.65, 4.024, 7.836], [9.365, 5.1, 0.262], [0.388, 7.583, 2.828], [6.583, 10.175, 7.431], [0.118, 0.58, 8.506], [6.651, 4.713, 6.905], [9.404, 2.59, 9.366], [7.091, 3.332, 1.486], [9.729, 8.591, 8.253], [2.076, 1.483, 6.699], [6.199, 4.916, 9.562], [2.166, 7.104, 4.735], [2.644, 6.409, 7.311], [1.034, 4.104, 10.394], [4.542, 1.479, 8.26]], "Y": [[4.429, 1.275, 10.569], [5.282, 8.635, 6.356], [7.045, 6.982, 0.953], [5.656, 2.759, 3.411], [6.681, 9.517, 9.503], [0.492, 1.888, 10.503], [7.281, 6.563, 4.389], [7.845, 1.277, 0.557], [9.626, 8.928, 2.056], [2.558, 0.448, 4.721], [0.266, 9.556, 9.686], [2.313, 3.476, 3.031], [0.545, 6.134, 0.878], [0.173, 5.885, 4.382], [3.958, 4.864, 5.887], [4.024, 6.792, 3.213]], "Zr": [[10.617, 1.391, 2.746], [2.107, 10.362, 1.387], [7.801, 10.829, 4.22], [8.885, 4.172, 2.322], [8.076, 3.497, 5.619], [5.707, 0.879, 6.418], [3.694, 8.183, 9.776], [2.143, 5.086, 8.77]]}}, "run_times": ["melt and quench on the learned potential PET-MAD-S 1.6 (with VASP's single points, to correct its pressure), 6 runs (98 to 101 atoms): 7,860 to 15,168 s each on 4 vCPUs (AMD EPYC).", "r²SCAN+rVV10 relaxation in VASP, 6 runs (98 to 101 atoms): 376 to 578 s each on 16 vCPUs (AMD EPYC).", "r²SCAN response to a field in VASP, 4 runs (98 to 101 atoms): 1,088 to 2,977 s each on 16 vCPUs (AMD EPYC, Intel Xeon).", "r²SCAN+rVV10 force constants in VASP, 4 runs (98 to 101 atoms): 642 to 728 s each on 16 vCPUs (AMD EPYC, Intel Xeon).", "r²SCAN+rVV10 elastic constants in VASP, 6 runs (98 to 101 atoms): 696 to 1,882 s each on 16 vCPUs (AMD EPYC, Intel Xeon).", "HSE06 levels in VASP, 4 runs (98 to 101 atoms): 213 to 429 s each on 16 vCPUs (AMD EPYC, Intel Xeon).", "r²SCAN optical spectrum in VASP, 4 runs (98 to 101 atoms): 636 to 1,090 s each on 16 vCPUs (AMD EPYC, Intel Xeon)."]}